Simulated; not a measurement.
{"formula": "C13H13NO2", "space_group": "Cc", "property": "Bader charges", "method": {"name": "r²SCAN+rVV10, with Bader's analysis of the density", "program": "our DFT code", "known_error": "In our tests on over 100 crystals, our DFT code's and VASP's mean charges of an element differed by 0.01 e in the median, and by about 0.3 e at most, in perchlorates, where our DFT code's match a calculation with all the electrons."}, "notes": ["Sites are numbered by element in the order of the structure's list, and are given only where an element's atoms differ by 0.05 e or more.", "A Bader charge is not an oxidation state: in a salt it's usually smaller, and in an alloy it also counts how the atoms share the space.", "Our own script averages the atoms' charges, and gives any maximum of the density on a bond between two like atoms of a non-metal or metalloid to those atoms.", "The remaining notes are on the crystal's structure and ground state.", "In a crystal of molecules, the gap in r²SCAN+rVV10 was typically 35 to 45% narrower than by G₀W₀ in our tests."], "values": {"mean_charges_e": {"C": 0.21, "H": 0.06, "O": -1.12, "N": -1.25}, "charges_of_unlike_sites_e": {"C1": 0.33, "C2": 0.38, "C3": -0.05, "C4": -0.06, "C5": 0.01, "C6": 0.05, "C7": -0.03, "C8": 0.37, "C9": -0.04, "C10": 0.36, "C11": -0.03, "C12": 1.47, "C13": -0.04, "H1": 0.06, "H2": 0.08, "H3": 0.06, "H4": 0.09, "H5": 0.03, "H6": 0.09, "H7": 0.09, "H8": 0.03, "H9": 0.06, "H10": 0.03, "H11": 0.04, "H12": 0.05, "H13": 0.06, "O1": -1.23, "O2": -1.0}, "mean_basin_volumes_Å3": {"C": 8.9, "H": 6.3, "O": 16.5, "N": 11.0}}, "structure": {"cell": {"a": 7.069, "b": 16.252, "c": 8.561, "beta": 101.01}, "sites": [["C", "4a", 0, 0.0382, 0], ["C", "4a", 0.0105, 0.1872, 0.7966], ["C", "4a", 0.0345, 0.4048, 0.9088], ["C", "4a", 0.1502, 0.1199, 0.2715], ["C", "4a", 0.1884, 0.1605, 0.9134], ["C", "4a", 0.1964, 0.0769, 0.0035], ["C", "4a", 0.2146, 0.1378, 0.4319], ["C", "4a", 0.2288, 0.3639, 0.4383], ["C", "4a", 0.2782, 0.0901, 0.1779], ["C", "4a", 0.3067, 0.323, 0.3052], ["C", "4a", 0.4066, 0.1251, 0.5005], ["C", "4a", 0.451, 0.357, 0.6921], ["C", "4a", 0.4703, 0.0777, 0.248], ["H", "4a", 0.014, 0.016, 0.5768], ["H", "4a", 0.043, 0.2403, 0.7286], ["H", "4a", 0.0709, 0.4449, 0.6767], ["H", "4a", 0.1129, 0.162, 0.5004], ["H", "4a", 0.1238, 0.4112, 0.3887], ["H", "4a", 0.1851, 0.4127, 0.9627], ["H", "4a", 0.1543, 0.3175, 0.4961], ["H", "4a", 0.2208, 0.2115, 0.9983], ["H", "4a", 0.2069, 0.2781, 0.2413], ["H", "4a", 0.2873, 0.0339, 0.9531], ["H", "4a", 0.3064, 0.1624, 0.8478], ["H", "4a", 0.4566, 0.1395, 0.625], ["H", "4a", 0.4298, 0.4801, 0.3808], ["O", "4a", 0.3642, 0.2998, 0.7415], ["O", "4a", 0.3938, 0.3739, 0.1998], ["N", "4a", 0.3779, 0.4005, 0.5578]], "relaxed_in": "r²SCAN+rVV10", "starting_structure": "a measured one from the Crystallography Open Database"}, "ground_state": {"method": "r²SCAN+rVV10", "program": "our DFT code", "energy_above_hull_meV_per_atom": 212, "magnetic_order": "none"}, "run_times": {"this_property": ["Our DFT code, r²SCAN+rVV10 single point with Bader charges (58 atoms, 96 k-points): 50 s on 16 vCPUs (Intel Xeon)."]}}